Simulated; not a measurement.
{"formula": "LiMnGe2O6", "space_group": "C2/c", "property": "refractive index and optical absorption", "method": {"name": "r²SCAN+U by independent particles, moved to HSE06's gap, without excitons, local fields, phonons or spin–orbit coupling", "program": "dft", "known_error": "We have no test on magnets, and in our tests on 54 other crystals with direct gaps over 1.2 eV, it missed the refractive index measured below the gap by 3% on average."}, "notes": ["In a magnet one shift for all transitions is crude, and those within an ion's own shell, which colour many such crystals, are missing.", "The onsets share the error of HSE06's gap. In our tests on 44 magnetic insulators of 3d metals, HSE06 missed the measured gap, mostly an edge of absorption, by 0.7 eV on average, and was usually too wide.", "The remaining notes are on the crystal's structure and ground state.", "In our tests on oxides, the gap in r²SCAN with a U missed measured ones by 0.5 eV on average, and was about as often too wide as too narrow.", "r²SCAN+U can choose the wrong magnetic order, or give one to a crystal that really has none."], "structure": {"cell": {"a": 9.919, "b": 8.434, "c": 5.666, "beta": 108.06}, "sites": [["Li", "4e", 0, 0.2205, 0.25], ["Mn", "4e", 0, 0.5817, 0.25], ["Ge", "8f", 0.2062, 0.0916, 0.7392], ["O", "8f", 0.1084, 0.4071, 0.1678], ["O", "8f", 0.1335, 0.0261, 0.4273], ["O", "8f", 0.1417, 0.2822, 0.7141]], "relaxed_in": "r²SCAN+U (U = 1.7 eV on Mn)", "starting_structure": "a calculated one from the Alexandria database"}, "values": {"refractive_index_at_long_wavelengths": 1.84, "electronic_permittivity": 3.4, "refractive_index_at_589_nm": 1.88, "refractive_index_at_589_nm_by_polarisation": {"nearly perpendicular to the ab plane": 1.78, "along b": 1.92, "at 6° from a": 1.94}, "birefringence_at_long_wavelengths": 0.142, "birefringence_at_589_nm": 0.163, "abbe_number": 29, "onset_of_direct_absorption_at_1_per_μm_eV": 3.61, "onset_above_band_gap_eV": 0.3, "onset_of_direct_absorption_at_10_per_μm_eV": 4.7, "direct_absorption_at_589_nm_per_μm": 0, "efficiency_of_an_ideal_solar_cell_0.5_μm_thick_by_direct_absorption_percent": 0.8}, "ground_state": {"method": "r²SCAN+U", "program": "dft", "energy_above_hull_meV_per_atom": 26, "magnetic_order": "antiferromagnetic"}, "notes_on_the_results": {"notes": ["Every transition is moved up by 1.57 eV, which makes the least direct gap 3.56 eV, as in HSE06. The band gap in HSE06 is 3.32 eV, and without phonons nothing is absorbed between the two.", "The transition across r²SCAN+U's least direct gap, at Γ, is forbidden or nearly so: its Kane energy 2|p|²/m is under 0.01 eV. The first transition at that point whose mean Kane energy is 1 eV or more lies 2.37 eV higher.", "Some polarisation reaches 1 per μm at 3.60 eV, and at 3.89 eV all of them do, a spread of 0.29 eV. The first polarisation lies along a and the last nearly perpendicular to the ab plane, 85° apart.", "Up to 11 eV, the mean ε₂, smoothed by 0.1 eV, has peaks of 0.44 at 3.9 eV, 1.2 at 5.0 eV and 3.3 at 7.4 eV."]}, "run_times": {"this_property": ["HSE06 single point with band energies (20 atoms, 36 k-points, bands at 8 k-points, spin-polarised): 43 s on 16 vCPUs (AMD EPYC).", "r²SCAN+U single point with independent-particle optics (20 atoms, 175 k-points, 145 bands, k·p interpolation between the k-points, spin-polarised): 2.5 min on 16 vCPUs (Intel Xeon).", "r²SCAN+U single point with independent-particle optics (20 atoms, 175 k-points, 1 k-point for the optics, 38 empty bands, spin-polarised): 80 s on 16 vCPUs (Intel Xeon).", "Together these used 74 vCPU-minutes."]}}